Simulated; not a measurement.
{"formula": "Ba6PdAg5", "space_group": "Cmmm", "property": "orbital make-up of the electronic states", "method": {"name": "r²SCAN, with Löwdin's projections of the states", "program": "our DFT code", "known_error": "In our tests on 61 crystals, our DFT code and VASP agreed within 0.05 eV on a centre and 1 point on a share nine times in ten, but another choice of orbitals often changes a share by 10 to 60% of itself, and typically moves a centre by 0.1 eV, or by 0.3 for an early metal's d and 0.7 for a metal's p."}, "notes": ["Our DFT code projects the states on free atoms' orbitals, made orthogonal by Löwdin's method, and our own script averages over energy, so counts and shares are approximate.", "A shell's centre is the mean energy of the middle 80% of its filled states, over all its element's atoms, and its marks are the means around their 10% and 90% points. Its count includes its share of the bonds, so a formally empty shell has one too.", "Energies are from the Fermi level, and states are counted down to −12 eV, or −17 for Ba 5p. A shell may have gaps between its marks, so its centre is a mean and needn't be a level. Weight in a distant band can pull a mark far out, and the centre too.", "Densities of states are of both spins, and are converged to about 5%, except beside narrow peaks and in dips. Those at the Fermi level are averaged over about 0.1 eV, so beside a steep edge they take in its tail.", "The rest of the states lies in shells that aren't named, such as most elements' outer s, or in no orbital, as between the atoms. Most metals' empty p shells aren't projected on, so their neighbours' counts and shares take in part of that weight.", "The empty d shell of Ba is projected on for the shares, and not for the counts.", "The d shell of Ba is wide enough to take in part of the neighbours' states, so its weight at the Fermi level can be too high.", "These states are calculated without spin–orbit coupling, which would split Ba 5p."], "values": {"filled_shells": {"Ba 5p": {"electrons_per_atom": 6.0, "centre_eV": -14.36, "lower_mark_eV": -14.7, "upper_mark_eV": -14.1}, "Pd 4d": {"electrons_per_atom": 9.7, "centre_eV": -2.54, "lower_mark_eV": -2.8, "upper_mark_eV": -2.2}, "Ag 4d": {"electrons_per_atom": 9.9, "centre_eV": -4.96, "lower_mark_eV": -5.1, "upper_mark_eV": -4.8}}, "states_at_the_fermi_level_per_eV_per_atom": 0.82, "mean_states_per_eV_per_atom_in_ranges_from_the_fermi_level": {"−1.5 to 0 eV": 0.29, "−0.3 to 0 eV": 0.66, "0 to 0.3 eV": 0.95, "0 to 1.5 eV": 0.95}, "shares_at_the_fermi_level_percent": {"Ba 5d": 67, "Ag 4d": 2, "Pd 4d": 1, "the rest": 30}, "states_at_the_fermi_level_per_eV_per_atom_of_its_element": {"Ba 5d": 1.11, "Pd 4d": 0.12, "Ag 4d": 0.031}}, "structure": {"cell": {"a": 5.711, "b": 17.086, "c": 8.098}, "sites": [["Ba", "4k", 0, 0, 0.2399], ["Ba", "8n", 0, 0.3381, 0.2465], ["Pd", "2b", 0.5, 0, 0], ["Ag", "2c", 0.5, 0, 0.5], ["Ag", "4i", 0, 0.1722, 0], ["Ag", "4j", 0, 0.1668, 0.5]], "relaxed_in": "r²SCAN", "starting_structure": "a calculated one from the Alexandria database"}, "ground_state": {"method": "r²SCAN", "program": "our DFT code", "energy_above_hull_meV_per_atom": 42, "magnetic_order": "none"}, "notes_on_the_results": {"notes": ["Within 1.5 eV of the Fermi level the density of states, per eV and atom and averaged over about 0.1 eV, is highest (1.47) at +1.35 eV. Within 1.5 eV of the Fermi level it is lowest (0.050) at −1.35 eV."]}, "run_times": {"this_property": ["Our DFT code, r²SCAN single point with density of states, 2 runs (12 atoms, 245 k-points, 1,152-point k-mesh for the density of states): 61 to 99 s each on 16 vCPUs.", "Of these, the runs added for the analysis of the shells (methods run: r²SCAN) used 16 vCPU-minutes.", "Of these, the runs added for the analysis of the Fermi level (methods run: r²SCAN) used 26 vCPU-minutes.", "A calculation may also rest on runs that weren't added for it."]}}